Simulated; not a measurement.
{"formula": "BaSrAgBi", "space_group": "F-43m", "property": "lattice thermal conductivity", "of": {"temperature_K": 300}, "method": {"name": "the phonons' Boltzmann equation with three-phonon, four-phonon and isotope scattering, and wave-like tunnelling between branches, on forces from r²SCAN+rVV10", "program": "The DFT code, phono3py 4.13 and FourPhonon 1.3, with our own scripts for the force constants", "known_error": "In our test of r²SCAN near 300 K on 7 crystals with such strongly damped phonons, it was typically a factor of 1.4 from the measured value, and mostly too low."}, "notes": ["Ba and Sr are ordered here on sites with like surroundings, over which a real sample may mix them at random. The conductivity is the ordered model's. Scattering by disorder is left out, so the disordered alloy's may be several times lower, above all where it mixes unlike masses.", "The conductivity is a mean over directions, for the perfect lattice as it is at 0 K, whether or not that survives to this temperature.", "The force constants were fitted to the forces in 84 randomly displaced supercells, with Born charges found by perturbation theory with r²SCAN.", "The strongest bonds set the cubic forces' share, which says little of a loosely held atom.", "The carriers' medians are weighted by the heat that each mode carries, and that of the free path needn't be the product of the other two. These medians follow whichever modes still carry the heat, so more scattering can raise them.", "Branches are counted from the lowest at each wavevector.", "The phonons' mesh has 3,375 wavevectors, and a listed mode's share of the heat is that of all its equivalent wavevectors together. The modes nearest Γ also stand for the longer waves that the mesh misses, so their shares, and those of the lowest frequencies, depend on the mesh.", "Tunnelling between branches is in the conductivity, and is left out of the shares of the heat and of the medians.", "Wavevectors q are in the reciprocal axes of the conventional cell.", "The vibrations are calculated without spin–orbit coupling, which can shift them with such heavy atoms."], "caution": "Some of these results are doubtful; see the notes after them.", "structure": {"cell": {"a": 8.171}, "sites": [["Ba", "4a", 0, 0, 0], ["Sr", "4b", 0.5, 0.5, 0.5], ["Ag", "4c", 0.25, 0.25, 0.25], ["Bi", "4d", 0.75, 0.75, 0.75]], "relaxed_in": "r²SCAN+rVV10", "starting_structure": "a calculated one from the Alexandria database"}, "values": {"conductivity_W_per_m_K": 0.97, "isotopically_pure_conductivity_W_per_m_K": 0.97, "conductivity_in_100_nm_grains_W_per_m_K": 0.81, "frequency_below_which_heat_is_carried_in_100_nm_grains_cm-1": {"50%": 41, "90%": 90}, "percent_of_heat_by_the_lowest_three_branches_in_100_nm_grains": 55, "lattice_thermal_diffusivity_mm2_per_s": 0.8, "isochoric_heat_capacity_MJ_per_m3_K": 1.2, "heat_carriers": {"median_free_path_nm": 6.4, "median_speed_km_per_s": 1.3, "median_lifetime_ps": 5.2, "percent_of_heat_capacity_that_carries_half_the_heat": 3.2}, "frequency_below_which_heat_is_carried_cm-1": {"50%": 34, "90%": 87}, "percent_of_heat_by_frequency_cm-1": {"0 to 20": 25, "20 to 40": 32, "40 to 60": 9, "60 to 80": 18, "80 to 100": 11, "100 to 120": 5}, "percent_of_heat_by_branch": {"1": 17, "2": 22, "3": 24, "4": 1, "5": 1, "6": 6, "7 to 12": 30}, "modes_that_carry_the_most_heat": [{"branch": 3, "at": "q = (2/15, 0, 0)", "equivalent_wavevectors": 6, "frequency_cm-1": 17, "speed_km_per_s": 2.9, "lifetime_ps": 59, "percent_of_heat": 5.4}, {"branch": 3, "at": "q = (1/5, 1/15, 1/15)", "equivalent_wavevectors": 24, "frequency_cm-1": 26, "speed_km_per_s": 2.7, "lifetime_ps": 17, "percent_of_heat": 3.9}, {"branch": 2, "at": "q = (2/15, 2/15, 0)", "equivalent_wavevectors": 12, "frequency_cm-1": 14, "speed_km_per_s": 1.6, "lifetime_ps": 80, "percent_of_heat": 3.7}, {"branch": 3, "at": "q = (1/15, 1/15, 1/15)", "equivalent_wavevectors": 8, "frequency_cm-1": 14, "speed_km_per_s": 2.9, "lifetime_ps": 20, "percent_of_heat": 2.5}, {"branch": 3, "at": "q = (2/15, 2/15, 0)", "equivalent_wavevectors": 12, "frequency_cm-1": 22, "speed_km_per_s": 2.8, "lifetime_ps": 17, "percent_of_heat": 2.3}, {"branch": 2, "at": "q = (1/5, 1/5, 1/15)", "equivalent_wavevectors": 24, "frequency_cm-1": 20, "speed_km_per_s": 1.4, "lifetime_ps": 40, "percent_of_heat": 2.2}, {"branch": 2, "at": "q = (1/15, 1/15, 1/15)", "equivalent_wavevectors": 8, "frequency_cm-1": 8, "speed_km_per_s": 1.7, "lifetime_ps": 46, "percent_of_heat": 2.1}, {"branch": 1, "at": "q = (1/15, 1/15, 1/15)", "equivalent_wavevectors": 8, "frequency_cm-1": 8, "speed_km_per_s": 1.7, "lifetime_ps": 46, "percent_of_heat": 2.1}], "heat_capacity_weighted_anharmonic_linewidth_percent_of_frequency": 4.1, "cubic_forces_at_classical_thermal_displacements_percent_of_harmonic": 24, "four_phonon_percent_of_heat_carrying_phonons_scattering": 15, "tunnelling_percent_of_conductivity": 10}, "ground_state": {"method": "r²SCAN+rVV10", "program": "dft", "energy_above_hull_meV_per_atom": 77, "magnetic_order": "none"}, "notes_on_the_results": {"notes": ["The conductivity would be 18% higher without four-phonon scattering, and 1% lower in the relaxation-time approximation.", "Our own correction for the longest sound waves, which phono3py's mesh samples poorly, gives 7% of the conductivity.", "The grains' walls are taken to scatter every phonon. The conductivity in grains includes 0.10 W/(m K) of tunnelling, which was calculated again with the walls' scattering added to the modes' widths.", "Tunnelling isn't calculated again for the mean values without four-phonon scattering and with one isotope of each element, but is held at 0.10 W/(m K).", "By the fitted force constants, the lowest optical mode at Γ is 55 cm⁻¹, with 76% of its kinetic energy on Ag and 21% on Bi; and the lowest mode of the waves that double the cell, at X, is 36 cm⁻¹, moving the atoms mostly across the wavevector, with 45% of its kinetic energy on Bi, 31% on Ag and 21% on Ba. Under 40 cm⁻¹ the fit can be off by tens of cm⁻¹, and can hide a weak instability. A mode can be low because its atoms are heavy, so these shares needn't show which atom is held most loosely.", "At 300 K its phonons are strongly damped. Heat then also shifts their frequencies, which is left out, and can change the value by a third or more.", "A separate calculation of its harmonic spectrum, by frozen waves, found no imaginary mode at its own wavevectors.", "The remaining notes are on the crystal's structure and ground state.", "In r²SCAN+rVV10, a gap as narrow as this crystal's is often half the real one, or less."]}, "run_times": {"this_property": ["Drawing of randomly displaced supercells: 1 s on 4 vCPUs (AMD EPYC).", "r²SCAN+rVV10 single point, 88 runs: from 10 s (16 atoms, 3×3×3 k-mesh) to 62 s (32 atoms, 48 k-points) on 16 vCPUs (AMD EPYC), summing to 35 min.", "r²SCAN DFPT permittivity and Born charges with their ground state (4 atoms, 7×7×7 k-mesh, 11×11×11 k-mesh for the density and further k-points of its own for the field's response): 2.7 min on 4 vCPUs (AMD EPYC).", "phono3py and FourPhonon, phonon Boltzmann transport with three-phonon scattering and randomly sampled four-phonon processes, after a fit of force constants to given forces (4 atoms, 3,375 three-phonon q-points): 1.7 min on 16 vCPUs (AMD EPYC).", "Together these used 10 vCPU-hours."]}}